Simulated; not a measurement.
{"defect": "a dangling bond on Si, backed by three Si (a centre of the Pb family)", "passivant": "P in place of the Si", "place": "0.8 Å into the Si from interface 2, Si(110) under SiO₂", "stack": "SiO₂ on Si(110)", "series": ["one dangling bond's passivants (at H124, a dangling bond on Si, backed by three Si (a centre of the Pb family)) in a stack of SiO₂ on Si(110), by the passivant", "P in place of the Si on the dangling bonds in a stack of SiO₂ on Si(110)", "P in place of the X (X is the site's own atom), at the dangling bond that H124 leaves in a stack of SiO₂ on Si(110), and in stacks of the same bonding, by the channel's share of Ge"], "model": "The clean cell has 231 atoms and is 10.9 × 11.5 Å in the plane. It repeats 19 Å of Si and 12 Å of amorphous SiO₂, with no vacuum. In the plane the Si has r²SCAN's lattice constant (a = 5.444 Å). The film is one small, fully bonded network of about 2.3 g/cm³, which stands in for the glass. The channel's atoms with one, two and three bonds to O number 10, 1 and 0 at interface 1, and 10, 0 and 0 at interface 2. The cell is one of 48 networks that were annealed by switching bonds under a model of springs, with six H atoms on chosen sorts of site. The learned potential PET-MAD relaxed the lowest, and r²SCAN chose among eight for a low energy, a clean gap, a small field in the channel and a usual density. The cell was aged until 47 anneals and pushes with PET-MAD proposed nothing that r²SCAN put 0.01 eV lower. r²SCAN then relaxed its atoms and its period. A real interface has many local structures, and this is only one.", "method": "Plane-wave PAW DFT in our DFT code, with waves that fade out about a cutoff of 510 eV and end at 561, the one k-point (¼, ¼, ¼) and 0.01 eV of Gaussian smearing. The meta-GGA r²SCAN and the screened hybrid HSE06 each relaxed all the atoms, at a fixed lattice. The learned potential PET-MAD, which knows no charge, relaxed 10 starts of the bare defect and 15 with the passivant, and proposed their forms. Rough neutral single points, and then the relaxed states' orbitals, suggested which charges could be stable with the Fermi level between about -1.6 and 2.7 eV on HSE06's scale below. No charge past ±4 was tried, nor past ±2 in a cell that differs from the clean one only by an O atom or an added H. r²SCAN relaxed the likeliest forms, and any that were built by rule, with the charge +1, 0 or −1 when bare and +2, +1 or 0 with the passivant. HSE06 relaxed the lowest of them, and further starts. Each charge's lowest state was then solved again with a free spin and a search for lower electronic states. A charge counts only if it stays at the defect, and its periodic images are removed by this study's own solution of Komsa and Pasquarello's model for layered dielectrics. The single points are only of the charges that HSE06 holds. So small a cell can't show a shallow level. A layer's band edges are calculated apart, in the same functional on a k-mesh, and lined up by the potential at its inner atoms. They are the bulk material's, and lack a thin layer's confinement, though a monolayer's are those of the lone sheet. A crystal's have r²SCAN's shift from spin–orbit coupling, which nothing else has, and a glass's lie in the tails of its bands. No energy has vibrations or temperature.", "known_errors": "Against 10 measured activation energies of H₂'s reaction with dangling bonds and of the H's loss, with zero-point terms, HSE06 was 0.35 eV off on average (16% of their size). That missed our marks, but beat predicting no change between like cases. The others' mean misses were: HISS 0.36 eV (17%), r²SCAN 0.39 eV (18%). At the Si and Ge of a channel, its barriers counted from H₂ in the gas were on average 0.33 eV too low (21%), and its energies to free an H atom 0.48 eV too high (18%). Some of the measured barriers count from H₂ dissolved in the oxide, which could move that first error by 0.1 eV (6%) either way. Those are all in Si, SiGe, SiC or SiO₂, and no other material's, passivant's or step's energy was checked. r²SCAN's anharmonic X–H stretches were on average 2.6% from 12 measured ones, some of them on free surfaces. That failed our check, as it did no better between like cases than predicting no change. Against 10 measured levels of dangling bonds at Si and SiC under SiO₂, HSE06 was 0.58 eV off on average (28% of the gap). That failed our check, as it did no better between like cases than predicting no change. On Si its +1/0 levels were on average 0.31 eV too low (28%), and its 0/−1 levels 0.13 eV too high (12%). On SiC those of a C adatom over a second-layer C, which may not be the measured centre, were 2.01 eV too high (62%). Against 46 measured levels of main-group defects in bulk crystals, placed in the middle of such stacks' channels, HSE06 gave a value for 43, and was 0.13 eV off on average (7% of the gap). That missed our marks, but beat predicting no change between like cases. Against 24 measured levels of transition metals placed likewise, HSE06 was 0.18 eV off on average (13% of the gap). That passed our check. Against 9 measured levels in insulators, which are less surely assigned, HSE06 gave a value for 7, and was 0.54 eV off on average (8% of the insulator's calculated gap), mostly too low. That missed our marks, but beat predicting no change between like cases. Against 36 measured valence offsets at insulators, HSE06 was 0.73 eV off on average (36% of their size), mostly too low. That missed our marks, but beat predicting no change between like cases. HSE06's isotropic hyperfine couplings were a median of 22% from 9 measured ones. That missed our marks, but beat predicting no change between like cases. This stack's HSE06 barrier for holes from Si into amorphous SiO₂, as a mean over its interfaces, is 0.91 eV (20%) under the median of 4 laboratories' measurements. This stack's HSE06 barrier for electrons from the valence edge of Si into amorphous SiO₂, as a mean over its interfaces, is 0.33 eV (8%) under the median of 2 laboratories' measurements. A 4×4 k-mesh moved r²SCAN's formation energies of seven defects by up to 0.03 eV (about 1%) in a stack on Si that is 12 Å wide, and a Si vacancy's by 0.18 eV (about 5%) in one of 11 Å. The search for forms had one round unless the method says two, and it can miss a lower one, above all in a glass. After one round, a harder search put some charge over 0.1 eV lower in r²SCAN in 18 of 70 random defects, by 0.55 eV on average (19% of those formation energies) and up to 1.3. After two, a third round did so in 8 of 50 others, by 0.47 eV on average (23% of those formation energies) and up to 1.0. A state with fewer than two unpaired electrons had our DFT code's light search for lower electronic states, and its standard one lowered none of 180 such states. In 139 defects, VASP's r²SCAN levels on the same structures differed by 0.02 eV on average (0.8% of the first layer's HSE06 gap). In 73 cases drawn at random, a wider search from another seed found a passivated form over 0.1 eV lower in r²SCAN for 21, by up to 3.44 eV (74% of its binding energy). In 69 cases, VASP's r²SCAN binding energy on the same structures differed by 0.03 eV on average (0.5%).", "notes": ["Bare: At a level outside the gap of Si, one of the two charges would in time give its carrier to those bands. It stays at the defect here, since this thin cell's gap is wider or its own atoms hold it.", "With the passivant: Other charges were tried only in r²SCAN, which gave none that HSE06 took up. This cell can't show a shallow level."], "conventions": "Edges, levels and orbitals count from each functional's own valence edge of Si, where that layer comes nearest to the bare defect. A built-in field makes that edge vary with depth, which moves any energy that changes the charge. A binding energy is what it takes to remove the passivant, and a reaction energy is negative where passivation gives energy off. A solid element has its r²SCAN structure, a dense k-mesh, and no spin unless it's Cr, Mn, Fe, Co or Ni. An energy at an edge or at mid-gap has the Fermi level there in Si, and each defect in its lowest held charge. Atoms keep their numbers in the clean stack, added ones follow those, and z runs across the layers. Each near atom is at its periodic image nearest the defect, so a bond may cross the cell's edge. An IAO charge is an atom's charge in our DFT code's intrinsic atomic orbitals.", "band_edges_eV": {"HSE06": {"Si": {"valence": 0.0, "conduction": 1.13}, "amorphous SiO₂": {"valence": -3.6, "conduction": 3.87}}, "HISS": {"Si": {"valence": 0.0, "conduction": 1.41}, "amorphous SiO₂": {"valence": -4.09, "conduction": 4.45}}, "TASK": {"Si": {"valence": 0.0, "conduction": 1.0}, "amorphous SiO₂": {"valence": -3.38, "conduction": 5.11}}, "r²SCAN": {"Si": {"valence": 0.0, "conduction": 0.76}, "amorphous SiO₂": {"valence": -3.02, "conduction": 3.34}}, "G₀W₀ from HSE06, in the bulk crystal, on HSE06's scale, with no like correction to the defect's levels": {"known_error": "G₀W₀'s edges aren't shown to be better than the hybrids'. It has no vertex terms or vibrations, its gap of Si is 1.41 eV, or 26% over the 1.12 measured at room temperature, and a start from r²SCAN made seven crystals' gaps 6 to 15% narrower.", "Si": {"valence": -0.55, "conduction": 0.86}}}, "reaction_energy_at_mid-gap_eV": {"exchanging atoms with black P and Si": {"HSE06": -1.48, "HISS": -1.53, "r²SCAN": -1.42}}, "effect on the gap of Si": {"bare, it has a deep level in the gap; with the passivant, it is neutral across the gap": ["HSE06", "HISS"], "bare, it is neutral across the gap; with the passivant, it is neutral across the gap": ["r²SCAN"]}, "lowest_held_charges_as_the_Fermi_level_rises_through_that_gap": {"bare": {"HSE06": ["+1", "0"], "HISS": ["+1", "0"], "TASK": ["0"], "r²SCAN": ["0"]}, "passivated": {"HSE06": ["0"], "HISS": ["0"], "r²SCAN": ["0"]}}, "charge_transition_levels_eV": {"bare": {"+1/0": {"HSE06": 0.16, "HISS": 0.25, "TASK": -0.07, "r²SCAN": -0.06}, "0/−1": {"HSE06": 1.14, "HISS": 1.47, "TASK": 1.03, "r²SCAN": 0.89}}, "passivated": "No deep level was found."}, "agreement_of_the_functionals": {"all_give_the_reaction_with_the_elements_one_sign": true, "all_give_one_effect_on_the_gap": false}, "bare_at_mid-gap_in_HSE06": [{"charge": "0", "net_spin_moment_mu_B": 1, "atoms": [{"atom": "Si8", "bonds_angstrom": {"Si19": 2.329, "Si4": 2.33, "Si9": 2.338}, "bond_angles_degrees": [109.4, 110.2, 116.4], "iao_charge": -0.09, "iao_charge_in_the_clean_stack": 0.01}], "largest_move_of_a_host_atom_angstrom": {"within 5 Å": 0.06, "beyond": 0.05}, "hirshfeld_spins": {"Si8": 0.56}, "hyperfine_couplings_MHz": [{"atom": "Si8", "isotope": "Si-29", "isotropic": -291.7, "principal_values": [-431.9, -222.4, -220.9]}, {"atom": "Si17", "isotope": "Si-29", "isotropic": -35.1, "principal_values": [-44.0, -31.2, -30.1]}, {"atom": "Si13", "isotope": "Si-29", "isotropic": -32.0, "principal_values": [-40.3, -28.6, -27.0]}, {"atom": "Si19", "isotope": "Si-29", "isotropic": 12.8, "principal_values": [11.4, 12.4, 14.5]}], "localised_orbitals": [{"eV": -0.03, "spin": "up", "filling": 1.0, "share_on_the_near_atoms": 0.67, "largest_shares": {"Si8": 0.33}}, {"eV": 1.42, "spin": "down", "filling": 0.0, "share_on_the_near_atoms": 0.63, "largest_shares": {"Si8": 0.32}}], "included_correction_for_periodic_images_eV": 0.0}], "passivated_in_HSE06": [{"charge": "0", "net_spin_moment_mu_B": 0, "atoms": [{"atom": "P232", "bonds_angstrom": {"Si19": 2.275, "Si4": 2.287, "Si9": 2.297}, "bond_angles_degrees": [104.7, 104.8, 110.9], "iao_charge": -0.29}], "new_bonds_angstrom": {"Si4–P232": 2.29, "Si9–P232": 2.3, "Si19–P232": 2.28}, "largest_move_of_a_host_atom_angstrom": {"within 5 Å": 0.16, "beyond": 0.08}, "included_correction_for_periodic_images_eV": 0.0, "near_atoms_angstrom": {"P232": [0.0, 0.0, 0.0], "Si19": [1.09, 0.02, 2.0], "Si4": [-1.27, 1.9, 0.01], "Si9": [-1.33, -1.87, 0.08], "O216": [-1.94, 2.05, -1.49], "O184": [-2.13, -2.08, -1.34], "O192": [-1.51, -0.11, -2.9], "O200": [2.82, -1.69, -1.09], "O219": [2.83, 1.73, -1.19], "Si20": [2.52, -1.85, 2.1], "Si15": [2.48, 1.92, 2.08], "O169": [1.17, -1.79, -3.12], "Si7": [0.05, -3.79, 0.03], "Si3": [0.08, 3.86, 0.11], "Si152": [-2.11, 1.39, -2.96], "Si13": [-2.82, 1.97, 1.83], "Si17": [-2.84, -1.89, 1.9]}}], "charges_tried_and_not_held_with_the_passivant": {"r²SCAN": {"+2": "a hole lay in the stack's own filled states, wholly or in part", "+1": "a hole lay in the stack's own filled states, wholly or in part"}}, "run_times": ["r²SCAN relaxation in our DFT code, 4 runs (230 to 231 atoms): 48 to 125 s each on 16 vCPUs (AMD EPYC).", "search of the defect's forms with the learned potential PET-MAD, 2 runs (230 atoms): 163 to 187 s each on 16 vCPUs (AMD EPYC, Intel Xeon).", "r²SCAN single point with a search for lower states in our DFT code, 4 runs (230 to 231 atoms): 91 to 137 s each on 16 vCPUs (AMD EPYC).", "r²SCAN rough single points on the proposed forms in our DFT code, 2 runs (230 atoms): 26 to 94 s each on 16 vCPUs (AMD EPYC, AMD EPYC 9755).", "HSE06 relaxation in our DFT code, 4 runs (230 to 231 atoms): 167 to 400 s each on 16 vCPUs (AMD EPYC).", "HSE06 single point with a search for lower states in our DFT code, 2 runs (230 to 231 atoms): 36 s each on one H100.", "HSE06 single point with a search for lower states in our DFT code, 3 runs (230 atoms): 28 to 34 s each on one H200.", "HISS single point with a search for lower states in our DFT code, 3 runs (230 atoms): 44 to 73 s each on one H200.", "HISS single point with a search for lower states in our DFT code, 2 runs (230 to 231 atoms): 43 to 59 s each on one H100.", "TASK single point with a search for lower states in our DFT code, 4 runs (230 to 231 atoms): 85 to 181 s each on 16 vCPUs (AMD EPYC).", "r²SCAN relaxation in our DFT code, 5 runs (230 atoms): 11 to 17 s each on one H100.", "r²SCAN single point with a search for lower states in our DFT code (230 atoms): 10 s on one H100.", "HSE06 relaxation in our DFT code (230 atoms): 14 s on one H100."]}